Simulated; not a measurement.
{"film": "amorphous In–Ga–Zn oxide (In:Ga:Zn = 2:3:1)", "defect": "an oxygen vacancy", "method": "Plane-wave PAW DFT in VASP 6.6.1, with the potentials In_d, Ga_d_GW, Zn, O and H, at 450 eV, in a periodic amorphous cell of about 72 metal atoms, made self-consistent at the one k-point (¼, ¼, ¼). Each run begins with a rough one in PBEsol, which in a charged cell gives a BRMIX warning, as it starts from neutral atoms. Every run is a single point at a structure that r²SCAN relaxed in our DFT code, in a cell that a learned potential had quenched. A defect's structure is a minimum from a search about one site. It needn't be the lowest there, nor its charge the stable one. The cell has one defect for about 100 O, and a uniform background cancels any charge. Its O are matched to the perfect film's by the least movement, which also names any vacant site, and a distance from the defect is from the nearest of that site and its H. The O K edge is the absorption of X-rays by one O's 1s electron, in the dipole approximation, as the mean of three polarisations. The cell is made self-consistent, without spin, with a whole 1s electron or half of one taken from that O and from the cell, in the meta-GGA r²SCAN or LAK. With that density held, the empty levels are found at four special k-points. A line's energy is its level, plus the cost in total energy of the whole hole in the same functional, plus one constant for each method, which puts crystalline ZnO's highest peak at 537.6 eV, the median of seven published spectra, which span 1.1 eV. Lines are Gaussians, 1 eV wide at half height, and there are no vibrations or excitations of a second electron. Everything is for 528 to 548 eV. The edge is where the cross-section first reaches 0.25 Mb, the mean energy is weighted by it, and a peak is a maximum that stands out by 3% of the highest. An initial-state shift is the depth of r²SCAN's 1s level with no hole, less the mean in the perfect cell. For that, the levels of the half of the atoms that lie furthest from the defect are aligned with the perfect cell's. The O is the hydroxyl's, or at a vacancy the one within 4 Å whose level the vacancy changes most, up or down. It's compared with the O at the same site of the perfect film. A film's spectrum would be the mean over all its O. In, Ga and Zn count as bonded to O within 2.65, 2.35 and 2.5 Å, and to H within 2.45, 2.2 and 2.25, and H to O within 1.3.", "film's_making": "The film is modelled by 8 cubic, periodic and stoichiometric cells of 174 atoms, with no surface and no hydrogen of their own. A learned potential cooled each from a melt, at 10 K/ps from 1,900 to 700 K, at no pressure. r²SCAN relaxed the cells to zero pressure, though a cube keeps a shear stress of about 1 GPa, and aged them: it put a vacancy (neutral, and +2) or a proton at each O, or a hydride beside each metal atom, relaxed, undid that and relaxed again, and kept any form that was over 0.04 eV lower with no O–O or metal–metal bond. A wider search can still find lower ones. A sputtered or ALD film isn't made so, and its structure may differ.", "known_errors": "At three sites in r²SCAN with a whole hole, a 3×3×3 mesh in place of the four k-points changed the cross-section by 1% on average, and moved the edge and peaks by at most 0.1 eV, though a faint peak can come or go. No larger cell was tried, and no second code has repeated a spectrum.", "lab_check": "Six measured peaks of crystalline β-Ga₂O₃, In₂O₃ and Mg(OH)₂ were compared with our nearest ones. On the scale that we had fixed beforehand, from the highest peaks of ZnO and MgO, r²SCAN's with a whole hole were 1.0 eV off on average, or 30% of the peaks' spacing, which misses our bar of 15%. That matched different peaks of MgO, so after seeing the spectra we set the scale here on ZnO alone. On it the miss is 0.5 eV (15%) with a whole hole in either functional, which is no fresh test. Half a hole does as well on the oxides, but gives no separate first peak in the hydroxide. The heights weren't checked, and we found no measured spectrum of a film like these or of a defect.", "series": "O K edges: oxygen vacancies in amorphous In–Ga–Zn oxide (In:Ga:Zn = 2:3:1)", "cell": {"name": "cell 8, site 164", "atoms_with_no_defect": "In24 Ga36 Zn12 O102", "side_Å": 12.92, "film's_density_g/cm³": 5.81}, "charge": "0", "metals_about_the_vacant_site_in_the_perfect_film": "In2Ga", "atoms_within_4_Å_of_the_defect_or_described_below,_by_their_numbers_in_this_cell,_xyz_in_Å": "the vacant site: 0.00 0.00 0.00; Ga 40: -0.58 0.99 0.89; O 147: 1.73 -1.58 -0.07; O 138: -2.31 0.42 0.43; In 13: 0.69 -1.13 2.02; O 87: -0.13 2.42 -0.55; In 0: 0.71 -1.40 -1.93; Zn 60: -2.51 -1.31 -0.45; Ga 39: 1.50 2.03 -1.45; O 130: 2.57 1.38 -0.08; O 74: -0.91 -2.45 1.41; O 140: -1.12 -2.43 -1.47; O 101: 1.53 0.63 -2.60; O 115: -0.45 2.10 2.39; Ga 31: 3.26 -0.40 0.13; O 121: 2.75 -0.32 2.00; O 152: -0.43 -0.67 -3.61; Ga 34: -0.89 -3.60 -0.01; O 100: -3.21 -0.71 -2.14", "about_this_form": ["In r²SCAN this form's highest filled level lies 0.3 to 0.7 eV under the conduction edge. "], "O": "atom 74", "is": "the most changed O within 4 Å", "neighbours_(and_how_many_O_each_metal_has)": "Ga at 1.83 Å (4 O), Zn at 1.89 Å (5 O), In at 2.16 Å (5 O)", "from_the_defect_Å": 2.97, "in_the_perfect_film": "Ga at 1.86 Å (4 O), Zn at 1.88 Å (4 O), In at 2.10 Å (6 O)", "moved_from_there_Å": 0.06, "initial-state_shift_in_r²SCAN_eV": -0.5, "of_which_the_change_from_the_perfect_film_eV": -0.31, "absorption_in_the_perfect_film": {"cross-section_in_Mb_at_every_0.5_eV_from_528_eV": {"r²SCAN, whole hole": "0.00 0.00 0.00 0.00 0.00 0.01 0.03 0.08 0.21 0.39 0.60 0.93 1.10 1.02 1.02 1.03 0.95 0.80 0.69 0.61 0.60 0.68 0.68 0.55 0.47 0.43 0.41 0.40 0.38 0.37 0.37 0.31 0.26 0.27 0.30 0.30 0.31 0.33 0.39 0.43 0.46", "r²SCAN, half a hole": "0.00 0.00 0.00 0.00 0.01 0.02 0.06 0.12 0.21 0.31 0.44 0.67 0.98 1.19 1.18 1.13 1.08 0.99 0.86 0.78 0.87 0.96 0.86 0.71 0.62 0.57 0.55 0.51 0.47 0.48 0.43 0.35 0.34 0.35 0.34 0.34 0.34 0.38 0.42 0.45 0.47", "LAK, whole hole": "0.00 0.00 0.00 0.00 0.00 0.01 0.04 0.10 0.23 0.40 0.62 0.95 1.08 1.00 0.99 0.99 0.92 0.76 0.66 0.59 0.59 0.67 0.65 0.52 0.44 0.40 0.38 0.38 0.36 0.35 0.36 0.30 0.26 0.28 0.30 0.30 0.31 0.34 0.40 0.44 0.45"}, "peaks_in_eV_(and_Mb)": {"r²SCAN, whole hole": "534.0 (1.10), 538.7 (0.70)", "r²SCAN, half a hole": "534.7 (1.21), 538.5 (0.96)", "LAK, whole hole": "533.9 (1.08), 538.7 (0.68)"}, "edge_eV": {"r²SCAN, whole hole": 532.12, "r²SCAN, half a hole": 532.2, "LAK, whole hole": 532.07}, "mean_energy_eV": {"r²SCAN, whole hole": 538.4, "r²SCAN, half a hole": 538.66, "LAK, whole hole": 538.38}}, "absorption_with_the_defect": {"cross-section_in_Mb_at_every_0.5_eV_from_528_eV": {"r²SCAN, whole hole": "0.00 0.00 0.00 0.00 0.01 0.04 0.10 0.19 0.27 0.33 0.51 0.84 1.00 0.91 0.95 1.04 0.97 0.81 0.71 0.72 0.73 0.62 0.51 0.51 0.56 0.56 0.52 0.50 0.43 0.35 0.32 0.30 0.27 0.28 0.29 0.32 0.34 0.35 0.35 0.34 0.37", "r²SCAN, half a hole": "0.00 0.00 0.00 0.01 0.04 0.08 0.14 0.22 0.25 0.26 0.37 0.67 0.98 1.06 1.06 1.11 1.06 0.94 0.89 0.97 0.92 0.74 0.65 0.70 0.75 0.73 0.72 0.63 0.51 0.44 0.40 0.36 0.35 0.35 0.36 0.38 0.38 0.37 0.35 0.38 0.43", "LAK, whole hole": "0.00 0.00 0.00 0.00 0.01 0.04 0.11 0.20 0.26 0.33 0.53 0.86 0.97 0.88 0.91 1.00 0.93 0.78 0.68 0.70 0.71 0.59 0.49 0.49 0.53 0.53 0.49 0.48 0.42 0.34 0.31 0.29 0.27 0.28 0.29 0.32 0.34 0.35 0.34 0.33 0.37"}, "peaks_in_eV_(and_Mb)": {"r²SCAN, whole hole": "533.9 (1.00), 535.5 (1.04), 537.8 (0.74), 540.3 (0.57)", "r²SCAN, half a hole": "535.5 (1.11), 537.6 (0.98), 540.0 (0.75)", "LAK, whole hole": "533.9 (0.98), 535.6 (1.00), 537.8 (0.72), 540.3 (0.54)"}, "edge_eV": {"r²SCAN, whole hole": 531.85, "r²SCAN, half a hole": 531.92, "LAK, whole hole": 531.91}, "mean_energy_eV": {"r²SCAN, whole hole": 538.39, "r²SCAN, half a hole": 538.62, "LAK, whole hole": 538.36}}, "change_from_the_perfect_film_eV": {"edge": {"r²SCAN, whole hole": -0.28, "r²SCAN, half a hole": -0.28, "LAK, whole hole": -0.16}, "mean energy": {"r²SCAN, whole hole": -0.01, "r²SCAN, half a hole": -0.04, "LAK, whole hole": -0.02}}, "run_times": ["r²SCAN ground state, with core levels and field gradients, in VASP, 2 runs (173 to 174 atoms): 685 to 689 s each on 16 vCPUs (AMD EPYC, Intel Xeon).", "r²SCAN single point with a core hole, and its absorption at that density, in VASP, 2 runs (173 to 174 atoms): 2,054 to 2,976 s each on 16 vCPUs (AMD EPYC).", "r²SCAN single point with half a core hole, and its absorption at that density, in VASP, 2 runs (173 to 174 atoms): 2,110 to 2,767 s each on 16 vCPUs (Intel Xeon).", "LAK single point with a core hole, and its absorption at that density, in VASP, 2 runs (173 to 174 atoms): 2,434 to 2,522 s each on 16 vCPUs (AMD EPYC, Intel Xeon).", "LAK ground state, with core levels and field gradients, in VASP, 2 runs (173 to 174 atoms): 746 to 786 s each on 16 vCPUs (AMD EPYC)."]}